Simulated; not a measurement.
{"film": "amorphous In–Zn oxide (In:Zn = 1:1)", "defect": "an oxygen vacancy", "method": "Plane-wave PAW DFT in VASP 6.6.1, with the potentials In_d, Ga_d_GW, Zn, O and H, at 450 eV, in a periodic amorphous cell of about 72 metal atoms, made self-consistent at the one k-point (¼, ¼, ¼). Each run begins with a rough one in PBEsol, which in a charged cell gives a BRMIX warning, as it starts from neutral atoms. Every run is a single point at a structure that r²SCAN relaxed in our DFT code, in a cell that a learned potential had quenched. A defect's structure is a minimum from a search about one site. It needn't be the lowest there, nor its charge the stable one. The cell has one defect for about 100 O, and a uniform background cancels any charge. Its O are matched to the perfect film's by the least movement, which also names any vacant site, and a distance from the defect is from the nearest of that site and its H. r²SCAN and LAK are meta-GGAs, and HSE06 is a screened hybrid. A shift is a core electron's binding energy, as XPS sees it, less its element's mean in the perfect cell. An initial-state shift has no hole, and is that of the depth of r²SCAN's 1s level, for the metals too. A shift with the hole comes from the cost in total energy of taking an electron from one atom's O 1s, In 3d, Ga 2p or Zn 2p shell and out of the cell, while the valence electrons relax, without spin, and the atoms and the other core electrons are held. That cost less the 1s level's depth is set against its mean over eight O, or two atoms of that metal, drawn at random from the perfect cell, and the difference is added to the initial-state shift. A defect's cell is aligned with the perfect one on the levels of the half of the atoms that lie furthest from the defect. The atoms described are any hydroxyl's O, the nearest metal to any H on metal and, where electrons are trapped, the nearby metal or pair of metals whose spheres gain most s electrons in r²SCAN. Beside an H, those must also match the metals that hold the electrons in our DFT code. If that leaves no O or no metal, the most changed one is added, which is that within 4 Å whose 1s level the defect moves most, up or down. In, Ga and Zn count as bonded to O within 2.65, 2.35 and 2.5 Å, and to H within 2.45, 2.2 and 2.25, and H to O within 1.3.", "film's_making": "The film is modelled by 7 cubic, periodic and stoichiometric cells of 162 atoms, with no surface and no hydrogen of their own. A learned potential cooled each from a melt, at 10 K/ps from 1,900 to 700 K, at no pressure. 5 more of this film's cells were dropped for beginning to crystallise. r²SCAN relaxed the cells to zero pressure, though a cube keeps a shear stress of about 1 GPa, and aged them: it put a vacancy (neutral, and +2) or a proton at each O, or a hydride beside each metal atom, relaxed, undid that and relaxed again, and kept any form that was over 0.04 eV lower with no O–O or metal–metal bond. A wider search can still find lower ones. A sputtered or ALD film isn't made so, and its structure may differ.", "known_errors": "An initial-state shift can have the wrong sign beside a defect: in our first 450 or so defects, r²SCAN's hole added 0.4 to 1.0 eV at a hydroxyl, and took 0.3 to 1.0 eV from a metal with trapped electrons, 0.2 ± 0.1 from a hydride's metal and 0.1 ± 0.2 from an O beside a vacancy. Beside a charged defect that was alone, with no free carriers, the shifts would be roughly 0.2 eV higher for each positive charge and lower for each negative one, which can be 100% of them, and that isn't added. The few drawn atoms leave the zero of the shifts with a hole unsure by about 0.04 eV, or 8% of a shift of 0.5 eV. In five defects' cells, a cutoff of 600 eV or four k-points moved r²SCAN's shifts by at most 0.01 eV, or 2% of their mean size. Between gases, such shifts were within about 5% of those of PySCF with all electrons, though each metal had only two or three gases. No larger cell was tried, and no second code has repeated a film.", "lab_check": "Against hydroxyls' measured O 1s shifts in eight crystalline hydroxides and oxyhydroxides, r²SCAN's were 14% (0.16 eV) off on average, mostly too small, which passes our bar of 25%. LAK's and HSE06's were 12% off. In amorphous InGaZnO₄, ZnGa₂O₄ and ZnAl₂O₄, seven separations of O 1s from a metal's line, less the same in that metal's own oxide, were 92% (0.23 eV) off in r²SCAN, which misses that bar, though the sources themselves scatter by 0.1 to 0.3 eV. The shifts of metal–metal bonds in GaSe and InSe had the right sign and were 33% too small, but are too few for a test. No shift at a vacancy or a hydride was checked.", "series": "XPS shifts: oxygen vacancies in amorphous In–Zn oxide (In:Zn = 1:1)", "cell": {"name": "cell 4, site 126", "atoms_with_no_defect": "In36 Zn36 O90", "side_Å": 12.76, "film's_density_g/cm³": 6.32}, "charge": "+2", "metals_about_the_vacant_site_in_the_perfect_film": "In4", "atoms_within_4_Å_of_the_defect_or_described_below,_by_their_numbers_in_this_cell,_xyz_in_Å": "the vacant site: 0.00 0.00 0.00; O 108: 1.03 1.09 1.69; In 7: -1.62 -0.27 -1.59; In 8: -0.98 1.69 1.29; In 17: 2.19 0.84 -0.07; In 18: 0.61 -0.96 2.18; O 112: -1.46 -0.29 2.04; O 93: 2.17 -1.19 0.76; O 102: -0.05 -1.58 -2.21; O 123: -2.46 1.32 -0.18; O 84: -0.68 1.20 -2.69; O 101: -2.26 -2.04 -0.58; O 133: 2.41 -0.06 -2.03; In 31: 1.94 -2.18 -1.64; O 113: 1.95 2.68 -0.94; O 105: -0.38 -2.75 2.25; O 122: 0.89 -3.48 -0.38; In 29: -2.37 -2.31 1.56; Zn 51: 1.04 0.78 -3.43; O 92: -0.62 3.64 0.75", "about_this_form": ["This form is a minimum in r²SCAN, but not in HSE06. Relaxing it in HSE06 in our DFT code led to another structure, with a move of 0.6 Å and a formation energy about 0.1 eV lower. All values here, HSE06's included, are at r²SCAN's structure.", "The film doesn't go back once this defect is undone, so its changes include a lasting rearrangement."], "atoms": [{"line": "O 1s of atom 108", "is": "the most changed O within 4 Å", "neighbours_(and_how_many_O_each_metal_has)": "Zn at 2.07 Å (4 O), In at 2.13 Å (5 O), In at 2.14 Å (5 O), In at 2.14 Å (5 O)", "from_the_defect_Å": 2.26, "in_the_perfect_film": "Zn at 1.91 Å (5 O), In at 2.16 Å (6 O), In at 2.21 Å (6 O), In at 2.26 Å (6 O)", "moved_from_there_Å": 0.28, "initial-state_shift_in_r²SCAN_eV": 0.53, "of_which_the_change_from_the_perfect_film_eV": 1.04, "shift_with_the_hole_eV": {"r²SCAN": 0.52, "LAK": 0.53, "HSE06": 0.57}}, {"line": "In 3d of atom 8", "is": "the most changed metal within 4 Å", "neighbours": "O at 2.06, 2.10, 2.11, 2.14 and 2.17 Å; nearest metal Zn at 3.03 Å", "from_the_defect_Å": 2.34, "in_the_perfect_film": "O at 2.05, 2.10, 2.15, 2.18, 2.21 and 2.26 Å; nearest metal In at 2.99 Å", "moved_from_there_Å": 0.15, "initial-state_shift_in_r²SCAN_eV": -0.27, "of_which_the_change_from_the_perfect_film_eV": 0.57, "shift_with_the_hole_eV": {"r²SCAN": -0.25, "LAK": -0.26, "HSE06": -0.26}}], "other_atoms_within_4_Å": {"columns": "the atom (and its neighbours), its distance from the defect in Å, its initial-state shift in r²SCAN, and the change in that from the perfect film, in eV", "rows": ["In 7 (5 O, was 6 O) 2.29 -0.07 0.25", "In 17 (5 O, was 6 O) 2.35 0.23 0.21", "In 18 (5 O, was 6 O) 2.46 -0.06 0.21", "O 112 (In4) 2.52 -0.29 0.35", "O 93 (In4) 2.59 0.10 0.35", "O 102 (In4) 2.72 -0.53 -0.50", "O 123 (In3Zn) 2.79 0.18 0.46", "O 84 (In2Zn) 3.02 -0.35 0.01", "O 101 (In4) 3.10 -0.19 -0.08", "O 133 (In3Zn) 3.15 0.30 -0.04", "In 31 (6 O, was 5 O) 3.35 -0.16 -0.40", "O 113 (InZn2, was In2Zn2) 3.45 -0.33 -0.58", "O 105 (In2Zn2) 3.58 -0.38 -0.10", "O 122 (In3) 3.61 -0.64 -0.39", "In 29 (6 O) 3.66 0.06 0.03", "Zn 51 (4 O) 3.67 -0.27 -0.18", "O 92 (In3) 3.77 -0.49 -0.06"]}, "initial-state_shifts_in_r²SCAN_of_the_cell's_89_O": {"mean_change_from_the_perfect_film_of_the_12_within_4_Å_eV": 0.04, "greatest_eV": {"here": 0.77, "at_the_same_sites_in_the_perfect_film": 0.67}, "number_over_+0.8_eV": {"here": 0, "at_the_same_sites_in_the_perfect_film": 0}}, "rough_addition_to_the_shifts_beside_the_defect_if_it_were_alone,_with_no_background_or_free_carriers,_as_a_point_charge_in_the_film's_calculated_static_permittivity_eV": 0.36, "mean_seconds_for_one_hole_on_16_vCPUs,_with_the_last_two_starting_from_r²SCAN's_orbitals": {"the start in PBEsol": 223, "r²SCAN": 522, "LAK": 582, "HSE06": 2376}, "run_times": ["r²SCAN ground state, with core levels and field gradients, in VASP, 2 runs (161 to 162 atoms): 439 to 851 s each on 16 vCPUs (AMD EPYC, Intel Xeon).", "single points with a core hole in r²SCAN, then LAK, then HSE06, in VASP, 2 runs (161 atoms): 3,199 to 4,210 s each on 16 vCPUs (AMD EPYC, Intel Xeon).", "LAK ground state, with core levels and field gradients, in VASP (161 atoms): 815 s on 16 vCPUs (Intel Xeon).", "HSE06 ground state, with core levels and field gradients, in VASP (161 atoms): 2,551 s on 16 vCPUs (AMD EPYC)."]}